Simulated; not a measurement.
{"property": "adsorption energy", "adsorbate": "SiMe3(NEt2)", "adsorbate_name": "(diethylamino)trimethylsilane", "adsorbate_formula": "C7H19NSi", "surface": "amorphous SiO₂ with 4.1 OH per nm²", "series": ["Adsorption of trimethylsilyl compounds, Me3SiX, on amorphous SiO₂ with 4.1 OH per nm², changing the group X", "Adsorption of SiMe3(NEt2) on hydroxylated amorphous oxides, changing the oxide", "Adsorption of SiMe3(NEt2) on the metals, nitrides and oxides that meet in selective deposition, changing the surface", "Adsorption of SiMe3(NEt2) on amorphous SiO₂, changing how the surface is ended"], "definition": "The energy of the slab with one adsorbate, less those of the relaxed clean slab and the free adsorbate, so that a negative one means binding. It has no zero-point, thermal or spin–orbit term.", "method": "Plane-wave PAW DFT, with a dipole correction and Gaussian smearing of 0.01 eV, extrapolated to none. r²SCAN+rVV10 relaxed the slabs at a cutoff of 570 eV with the Γ point. rev-vdW-DF2, RPBE-D3, HSE06-D3 and ωB97M-V are self-consistent single points on those structures, at 510 eV (570 for ωB97M-V). D3 is the dftd3 library's, with zero damping for RPBE and Becke–Johnson damping for HSE06. The free adsorbate is in a box, at Γ, relaxed from a conformer that the learned potential OrbMol chose. The DFT code's cutoffs are the middle of a smooth edge, and its single points have its search for lower electronic states. The slab's runs have no spin, and that with the adsorbate was tested for a magnetic state.", "slab": "The slab was cut from a glass that the learned potential PET-MAD-S 1.6 quenched from the melt, and that r²SCAN+rVV10 relaxed to zero stress. Its lower part is held, and the cut bonds there are capped with H or OH. That potential chose which silanols to condense, and annealed the top, and r²SCAN+rVV10 then chose among several forms. Its cell has 60 O, 29 Si and 12 H, and one adsorbate on one side, which is 0.69 per nm².", "search": "The learned potential PET-MAD with D3 and another learned potential proposed poses from 240 starts and 48 further moves. DFT took a few steps in 12 trials, and went on to relax 5. The search was for the whole molecule, and didn't look for its reactions, whose products may lie much lower. Starts were put in contact, so a barrier may lie between the gas and a structure here.", "known_errors": "Against 14 measured energies of small molecules on hydroxylated silica, r²SCAN+rVV10 failed our check. It missed them by 0.51 eV on average (95% of their mean), mostly binding too strongly, and changes between like cases by 0.30 eV (326%). The other methods' errors in the energies were 83% in rev-vdW-DF2, 78% in RPBE-D3, 101% in HSE06-D3 and 93% in ωB97M-V. All but one of those cases set a powder against the best site of a small patch of glass, which has deep hollows and strained Si. They leave out additions across a Si–O bond, by a rule made after the first results. On quartz, the one crystal, r²SCAN+rVV10's error was 5%. None of those adsorbates had Si. In 76 adsorptions of molecules on silicon and, less often, its oxide and nitride, mostly weak ones, the mean differences from our values corrected to CCSD(T) were 8% (0.05 eV) for r²SCAN+rVV10, 10% for rev-vdW-DF2, 12% for ωB97M-V, 15% for RPBE-D3 and 17% for HSE06-D3. In 70 random cases, two searches that were at least as thorough as this one differed by over 0.05 eV in five (by up to 1.2 eV, or about 50%), and in a sixth only one of them found a minimum with the molecule whole. So a lower structure is missed in a few per cent or more. In 25 cases, 1.3 to 2 times the area moved the energy by 0.02 eV on average (1%), and 0.19 at most. In 27 cases on nine crystalline faces, a slab half as thick again moved it by 0.01 eV on average (1%) and 0.08 at most, but on rutile TiO₂(110) the thickness moved it by up to 0.3 eV (12%). ", "notes": ["This is one patch of 1.5 nm² of one glass, whose sites differ from each other and from other patches'. It has strained small rings, and hollows about 5 Å deep.", "The energies here count from a higher, metastable form."], "adsorption_energy_eV": {"r²SCAN+rVV10": -1.06, "rev-vdW-DF2": -1.0, "RPBE-D3": -1.08, "HSE06-D3": -1.12, "ωB97M-V": -1.02}, "agreement": "The 5 functionals agree on the sign. They span 0.12 eV, or 11% of r²SCAN+rVV10's value.", "lower_product_from_another_start": {"about": "So in r²SCAN+rVV10 the whole adsorbate is at best metastable. The barrier to this wasn't calculated and may be high, and other products may lie lower.", "binding": "It has become C7H20NSi (with H from the slab, with no bond to the surface). Within the slab 1 O–H bond opened.", "energy_from_the_same_zero_eV": {"r²SCAN+rVV10": -1.08, "rev-vdW-DF2": -1.09, "RPBE-D3": -1.16, "HSE06-D3": -1.15, "ωB97M-V": -1.03}}, "log10_of_the_desorption_rate_per_s": {"about": "Only an estimate, which takes the binding energy for the barrier. Its prefactor of 1e16 per second is assumed, and could be off by two or three powers of ten. Each 0.1 eV of error in the energy is about another, and r²SCAN+rVV10 mostly binds too strongly, so the true rate is probably higher, and may lie outside the range. A reaction may come first.", "150 °C": {"r²SCAN+rVV10": 3, "range_over_the_functionals": [3, 4]}, "300 °C": {"r²SCAN+rVV10": 7, "range_over_the_functionals": [6, 7]}}, "in_r²SCAN+rVV10": {"geometry": {"about": "A bond here is a distance within 0.4 Å of the sum of two covalent radii, or 0.3 Å with H.", "binding": "No atom of it is within bonding distance of the surface. It accepts 1 hydrogen bond.", "hydrogen_bonds_ang": [{"surface O–H···N": 1.58}], "height_of_its_lowest_C_over_the_outermost_O_ang": -0.7, "its_most_changed_bonds_free_and_adsorbed_ang": {"Si–N": [[1.728, 1.792]], "C–N": [[1.454, 1.481], [1.457, 1.48]], "Si–C": [[1.872, 1.862], [1.868, 1.859], [1.877, 1.868]]}, "largest_move_in_the_slab_but_for_H_ang": {"O": 0.25}, "shortest_distance_to_its_periodic_images_ang": 5.92}, "parts_of_the_energy_eV": {"straining_the_slab": 0.29, "straining_the_adsorbate": 0.13, "between_its_periodic_images_without_the_slab": 0.0, "joining_the_two_in_those_shapes": -1.48}, "rVV10's_term_within_the_whole_eV": -0.45, "bader_charges_e": {"net_on_the_adsorbate's_atoms": 0.13, "at_its_closest_bonds_before_and_after": {"surface H (which had bonds to 1 O)": [0.62, 0.63], "adsorbate N (which had bonds to 2 C and 1 Si)": [-1.53, -1.45]}}, "dipole_of_the_free_adsorbate_debye": 0.35, "shift_of_the_vacuum_level_on_adsorption_eV": -0.64, "other_relaxed_structures": [{"binding": "No atom of it is within bonding distance of the surface. It accepts 1 hydrogen bond.", "energy_from_the_same_zero_eV": -1.03}, {"binding": "No atom of it is within bonding distance of the surface, and it has no ordinary hydrogen bond.", "energy_from_the_same_zero_eV": -0.78}], "structure": {"about": "In Å, from the slab's nearest atom, with z along the outward normal.", "cell_ang": [[12.048, 0.0, 0.0], [-0.184, 12.041, 0.0], [0.0, 0.0, 32.0]], "adsorbate": ["Si 2.49 -1.02 0.46", "C 3.55 -1.98 1.67", "H 3.04 -2.87 2.05", "H 3.88 -1.38 2.52", "H 4.45 -2.32 1.15", "C 2.09 -2.13 -0.98", "H 1.78 -3.13 -0.67", "H 1.29 -1.72 -1.60", "H 2.97 -2.24 -1.61", "C 3.36 0.53 -0.08", "H 2.76 1.13 -0.76", "H 4.28 0.26 -0.61", "H 3.65 1.17 0.76", "C -1.31 -1.64 1.65", "C 0.21 -1.68 1.80", "N 0.92 -0.54 1.17", "C 0.86 0.68 2.00", "C 1.71 0.68 3.26", "H -1.77 -2.48 2.16", "H -1.74 -0.73 2.07", "H -1.61 -1.67 0.60", "H 0.46 -1.75 2.86", "H 0.58 -2.60 1.34", "H 1.16 1.52 1.36", "H -0.18 0.87 2.26", "H 1.48 -0.16 3.91", "H 2.78 0.64 3.02", "H 1.54 1.59 3.83"], "nearest_atoms_of_the_slab": ["H 0.00 0.00 0.00", "H -0.97 -3.47 0.04", "H -2.51 0.07 -0.58", "O 2.13 2.33 -2.77", "O -0.72 0.40 -0.64", "O -0.71 -4.13 -0.61", "O 1.88 -0.28 -3.82", "O 0.36 2.85 -1.01", "O 2.12 -2.95 -4.24", "H -4.31 -1.14 -0.39", "O -3.45 0.22 -0.83", "O -1.16 -3.05 -3.02", "Si 1.33 3.59 -2.08", "O -4.63 -2.06 -0.28", "Si 1.47 -1.55 -4.78", "Si 1.34 1.26 -3.72", "O 3.12 -5.28 -3.17", "Si -0.65 1.69 -1.59", "O -3.15 -3.86 -1.62", "O -0.15 -1.59 -4.87", "Si -1.61 -4.18 -1.96", "O 2.45 4.63 -1.56", "Si 2.17 -4.58 -4.30", "O -0.16 1.28 -3.11", "O 6.37 -4.12 -1.49", "O 7.32 2.50 -1.04", "Si -4.53 -2.98 -1.58"]}}, "orbital_levels_from_the_vacuum_eV": {"about": "A thin slab's edges differ from a thick crystal's, and may be those of either face. An empty level within 1.2 eV of the vacuum is left out.", "r²SCAN+rVV10": {"clean_slab_over_the_whole_zone": {"highest_filled": -8.15, "lowest_empty": -1.94}, "free_adsorbate": {"highest_filled": -4.85}, "with_the_adsorbate_on_the_mesh": {"highest_filled": -6.08, "lowest_empty": -1.28, "shares_of_those_on_the_adsorbate": [0.83, 0.07]}}, "HSE06": {"clean_slab_over_the_whole_zone": {"highest_filled": -9.09, "lowest_empty": -1.75}, "free_adsorbate": {"highest_filled": -5.54}, "with_the_adsorbate_on_the_mesh": {"highest_filled": -6.75, "shares_of_those_on_the_adsorbate": [0.84]}}}, "runs_below": "They are those on the slab with its adsorbate, and any that ran out of memory. The references' had like inputs, and are left out with their warnings. The first steps were stopped after six on purpose, which the DFT code can call a failure.", "run_times": ["relaxations with a learned potential, and not DFT (129 atoms): 71 s on one shared H100.", "search for poses with the learned potential PET-MAD-S 1.6.0 and D3 (129 atoms): 1,432 s on 16 vCPUs (Intel Xeon).", "r²SCAN+rVV10 first steps from several poses in the DFT code, 4 runs (129 atoms): 152 to 460 s each on 8 vCPUs (AMD EPYC, Intel Xeon).", "r²SCAN+rVV10 relaxation, 5 runs (129 atoms): 89 to 465 s each on 8 vCPUs (AMD EPYC, Intel Xeon).", "r²SCAN+rVV10 single point, 4 runs (129 atoms): 99 to 227 s each on 8 vCPUs (AMD EPYC, Intel Xeon).", "rev-vdW-DF2 and RPBE single points, 2 runs (129 atoms): 33 to 35 s each on 8 vCPUs (AMD EPYC).", "HSE06 single point, 2 runs (129 atoms): 13 to 14 s each on one H100.", "ωB97M-V single point, 2 runs (129 atoms): 22 to 27 s each on one H100."]}